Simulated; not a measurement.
{"formula": "NaCl·H2O", "space_group": "Pmma", "property": "one free layer's structure and bands, and the energy to peel it off the crystal", "method": {"name": "r²SCAN+rVV10, with HSE06 for the gap that is marked so", "program": "dft", "known_error": "In our tests its exfoliation energies lay within the wide scatter of measurements for three crystals and 35% under the one measurement for a fourth, the gaps of 11 monolayers were on average a fifth narrower than tunnelling spectra give on a substrate (which itself narrows them), and the ionisation energies of three dichalcogenides were within 0.15 eV of the usual values on a substrate, so that with the narrow gaps their affinities came out 0.4 to 0.6 eV too large, while wide-gap BN's ionisation energy was 1.5 eV too small. Those tests were all without HSE06."}, "notes": ["Energies are for each Å² that the layer has in the crystal.", "The layers touch through hydrogen atoms and may be held by hydrogen bonds, which hold none of the crystals in our tests.", "Here k is in the reciprocal vectors of the layer's cell.", "The layer's values leave out spin–orbit coupling.", "The shortest contact between the crystal's layers is H–Cl.", "The layer was relaxed with about 14 Å of vacuum between its images, keeping its symmetry, and wasn't tested for distortions or unstable vibrations. Its cell is converged to about 0.3% by its stress, with any steps made between relaxations in fixed cells.", "The space group and the ground state are the bulk crystal's, as are the sizes of the errors in the later notes, though their warnings about the method hold for the layer too.", "The remaining notes are on the crystal's structure and ground state.", "The gap in r²SCAN+rVV10 is typically 20 to 30% too narrow, by our tests."], "caution": "Some of these results are doubtful; see the notes after them.", "structure": {"free_layer": {"layer_group_in_its_standard_setting": "pmma", "cell": {"a": 3.997, "b": 6.299, "gamma": 90.0}, "columns": ["element", "x", "y", "height_Å"], "atoms": [["Na", 0.0, 0.0, 0.0], ["Na", 0.0, 0.5, 0.0], ["O", 0.0, 0.75, -1.762], ["O", 0.0, 0.25, 1.762], ["H", 0.191, 0.75, -2.345], ["H", 0.809, 0.75, -2.345], ["H", 0.191, 0.25, 2.345], ["H", 0.809, 0.25, 2.345], ["Cl", 0.5, 0.25, -1.123], ["Cl", 0.5, 0.75, 1.123]], "relaxed_in": "r²SCAN+rVV10"}, "bulk_crystal": {"cell": {"a": 6.556, "b": 3.981, "c": 5.249}, "sites": [["Na", "2a", 0, 0, 0], ["O", "2e", 0.25, 0, 0.3182], ["H", "4k", 0.25, 0.1901, 0.4355], ["Cl", "2f", 0.25, 0.5, 0.7847]], "relaxed_in": "r²SCAN+rVV10", "starting_structure": "a calculated one, made by putting other elements into a structure from the Materials Project or the Crystallography Open Database and relaxing it with the learned potential PET-OMat"}}, "values": {"exfoliation_energy_meV_per_Å2": 53.1, "exfoliation_energy_meV_per_atom": 138, "layer_band_gap_eV": 4.22, "layer_gap_is_direct": null, "layer_least_direct_gap_eV": 4.25, "layer_least_direct_gap_at": "Γ", "layer_band_gap_hse06_eV": 4.74, "layer_ionisation_energy_eV": 5.63, "layer_electron_affinity_eV": 1.41, "layer_magnetic_order": "none", "layer_thickness_between_outermost_nuclei_Å": 4.69, "layer_strain_when_freed_percent": {"least": -3.9, "greatest": 0.4}, "layer_spacing_in_the_crystal_Å": 5.25, "shortest_contact_between_layers_Å": 2.21}, "ground_state": {"method": "r²SCAN+rVV10", "program": "dft", "energy_above_hull_meV_per_atom": 14, "magnetic_order": "none"}, "notes_on_the_results": {"notes": ["The layer's gap comes out indirect, with its valence top at a point near k = (0.5, 0.37) and its conduction bottom at Γ, but by under 0.1 eV, too little for the method to settle.", "In HSE06, by the DFT code, at the same positions and without spin–orbit coupling, the layer's gap is 4.74 eV, direct or nearly so. The crystal's gap in HSE06 is 6.57 eV.", "The lowest empty level lies so near the vacuum's that it may be a diffuse state, which spreads out from the layer's faces. Its depth, and so the gap and the affinity, can depend much on the functional."]}, "run_times": {"this_property": ["r²SCAN+rVV10 single point, 12 runs (10 atoms): from 4 s (144 k-points) to 20 s (24 k-points, cell with vacuum) on 4 vCPUs, summing to 1.7 min.", "r²SCAN+rVV10 relaxation in a fixed cell, 5 runs (10 atoms, 24 k-points, cell with vacuum): from 11 s (6 steps) to 34 s (5 steps) on 4 vCPUs, summing to 86 s.", "r²SCAN+rVV10 relaxation in a fixed cell, 3 runs (10 atoms, 144 k-points): from 6 s (6 steps) to 11 s (8 steps) on 16 vCPUs, summing to 25 s.", "r²SCAN+rVV10 single point with band energies (10 atoms, 24 k-points, bands at 58 k-points, cell with vacuum): 10 s on 16 vCPUs (Intel Xeon).", "r²SCAN+rVV10 single point with band energies, 2 runs (10 atoms, 24 k-points, cell with vacuum): 7 s (bands at 18 k-points) and 13 s (bands at 10 k-points) on 4 vCPUs.", "HSE06 single point with band energies, 2 runs (10 atoms): 7 s (54 k-points, bands at 3 k-points) and 8 s (15 k-points, bands at 2 k-points, cell with vacuum) on 16 vCPUs.", "Together these used 27 vCPU-minutes."]}}